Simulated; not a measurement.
{"material": "amorphous SiO₂/largely crystalline HfO₂ with an oxide layer of 50% Po and 50% Ta", "family": "dipole layers between amorphous silica and largely crystalline hafnia", "design": {"dopant": "Po", "codopant": "Ta", "share": 50}, "added_cations_1e14_per_cm2": {"Po": 3.63, "Ta": 3.63}, "method": "Learned potentials made this structure. NEP89 quenched the two films, and PET-MAD relaxed them, and then, with every mass set to 25 u, melted the middle of the stack at 5000 K, held it at 3200 K for 4.5 ps, cooled it to 1400 K in 9 ps and then to 100 K, and relaxed it. r²SCAN at 500 eV (PAW, Γ point, dipole correction) then relaxed it for up to 12 steps, towards 0.12 eV/Å. Atoms tagged 0 stayed where the potentials put them, and those tagged 2 moved as one body. The undoped stacks' and crystalline oxides' values were calculated beforehand in the DFT code, with the same PAW files. A threshold shift is the vacuum step of a blank, which is the same stack with a layer of HfO₂, less this stack's.", "check_against_measurements": "This method missed its check: for six elements, differences between mean shifts were 0.32 V off, where 0.25 was allowed and predicting no change gives 0.44. That supports a large change's direction, and not its size. The other quantities are unchecked. No measured shift was compared for Po.", "limits": "There is no silicon channel, gate metal or fixed charge, and the layer was put at the interface by hand. The potentials have no explicit long-range electrostatics. PET-MAD's energies favour large dipoles more than r²SCAN's do, so it probably exaggerates differences between layers. The slab's free faces can set its gap. The melt's height is fixed by an assumed volume for each oxide, which the added thickness mostly repeats.", "note": "This is one small glass. Its step scatters from glass to glass by 0.6 to 1.2 V, depending on the layer, so only the mean of many is a prediction. A state's shares are as the DFT code divides it among the atoms, and another division would give other shares.", "zero_of_the_shifts": "The blank only adds HfO₂ to HfO₂, which should shift nothing, yet its vacuum step lies 0.26 ± 0.05 V from that of the stack with no layer, for an unknown cause. So the zero of these shifts is unsure by about that much, and those from the blank were mostly more negative than the measured ones.", "threshold_shift_of_all_cells_V": {"mean": -0.796, "standard_error": 0.076, "cells": 125, "mean_from_the_stack_with_no_layer": -0.512}, "r2SCAN": {"vacuum_step_hafnia_less_silica_eV": -1.259, "slab_gap_eV": 3.405, "highest_filled_state_shares": {"O": 0.95, "Si": 0.0, "Hf": 0.05, "Po": 0.0, "Ta": 0.0}, "lowest_empty_state_shares": {"O": 0.45, "Si": 0.0, "Hf": 0.07, "Po": 0.41, "Ta": 0.07}, "threshold_shift_V": -0.08, "largest_force_left_eV_per_angstrom": 0.208, "dopants": {"Po": {"effective_coordination_number": 3.3, "oxygen_bond_angstrom": 2.057, "share_of_its_oxygens_on_Si": 0.27, "share_of_its_oxygens_on_Hf": 0.67}, "Ta": {"effective_coordination_number": 5.03, "oxygen_bond_angstrom": 1.948, "share_of_its_oxygens_on_Si": 0.25, "share_of_its_oxygens_on_Hf": 0.5}}, "Si_O_Si_bridges": 43, "oxygens_on_one_Si": 10, "O_O_bonds": 0}, "structure_from_the_learned_potentials": {"cell_angstrom": [10.5, 10.5, 30.0], "elements": "O Si O O O O Si O O O Si O O O Si O O Si O Si O Si O O O Si O Si Si O Si Si O O O O Si O O O O O Si O O O O O Si Si Si Si O O O O O O O O Si O O Si Si Si O O Si O Si O Hf O O O Hf Hf Hf O O O Hf Hf O O O Hf Hf O O Hf O O O O Hf O O Hf Hf Hf O O O O O O Hf O Hf O O O O O Hf O Hf Hf O Hf O Hf O O O O O O Hf O Hf O O O O O Hf Hf O O O O O Po Po O O O O O O Po O Ta O O O O O Ta O O O Po O O Ta Ta", "tags": "10101111011001011011101010001011110111000010000100101010010000010110110022222221112212211212111112211222112221112121212121212121221122121211121111111111111111111111111111", "positions_angstrom": [[5.64, 9.676, 17.464], [9.276, 6.598, 8.943], [2.129, 10.252, 11.132], [2.996, 5.014, 5.226], [8.188, 1.759, 11.201], [8.97, 5.864, 12.957], [1.989, 4.201, 12.779], [10.438, 8.146, 11.82], [1.563, 6.036, 6.957], [8.666, 6.396, 10.404], [2.59, 9.913, 12.668], [9.256, 2.443, 7.51], [2.486, 1.594, 8.95], [8.115, 8.553, 12.92], [8.118, 1.306, 7.399], [0.204, 1.857, 10.926], [5.087, 4.287, 12.541], [5.619, 5.34, 8.497], [4.098, 1.38, 10.872], [3.051, 0.486, 10.009], [9.393, 2.49, 13.319], [3.418, 9.474, 7.48], [5.331, 1.829, 13.22], [8.483, 7.932, 8.424], [4.31, 7.608, 16.461], [4.455, 5.193, 5.928], [5.246, 6.572, 5.566], [1.819, 4.564, 6.293], [10.155, 3.166, 14.566], [4.248, 5.209, 7.586], [5.04, 0.758, 12.035], [0.639, 3.327, 10.402], [1.979, 3.635, 11.243], [10.045, 4.336, 11.04], [0.328, 7.123, 8.889], [6.381, 6.492, 12.338], [9.195, 9.206, 11.882], [9.1, 4.009, 15.437], [0.644, 3.569, 8.797], [4.739, 2.2, 7.643], [10.146, 8.079, 6.515], [4.772, 8.794, 6.904], [8.793, 5.198, 11.484], [6.522, 4.073, 7.977], [7.016, 1.912, 6.365], [3.622, 9.763, 9.082], [6.17, 6.789, 8.024], [6.249, 0.143, 11.161], [5.922, 2.996, 6.886], [5.887, 7.631, 6.651], [7.548, 0.587, 10.308], [8.675, 8.676, 6.999], [8.533, 9.755, 10.47], [8.685, 10.321, 7.047], [1.84, 0.374, 13.703], [0.257, 4.085, 6.19], [2.465, 3.141, 6.814], [3.05, 3.248, 13.531], [2.119, 8.528, 7.333], [7.323, 1.287, 8.814], [10.026, 3.853, 7.643], [3.101, 0.407, 6.747], [5.366, 3.873, 5.626], [6.016, 5.115, 11.558], [0.922, 7.451, 7.396], [9.548, 1.553, 12.028], [7.434, 4.342, 11.391], [9.201, 5.213, 8.044], [4.655, 3.239, 13.69], [5.366, 5.322, 10.086], [3.167, 1.871, 7.495], [7.318, 8.254, 6.161], [9.701, 2.448, 23.245], [8.346, 9.452, 24.705], [3.095, 5.948, 24.715], [8.346, 5.947, 24.707], [9.714, 5.947, 23.238], [7.044, 4.195, 24.344], [9.714, 9.449, 23.236], [1.682, 7.312, 18.727], [9.427, 1.167, 18.48], [1.983, 5.663, 20.561], [1.799, 7.697, 24.345], [7.051, 7.698, 24.336], [8.716, 7.108, 15.449], [8.287, 0.712, 22.755], [5.896, 2.45, 24.773], [8.734, 0.714, 20.36], [8.452, 7.653, 20.599], [3.038, 4.19, 22.764], [1.022, 1.535, 20.271], [1.791, 0.7, 24.352], [10.4, 3.978, 19.181], [4.154, 7.909, 19.026], [9.778, 6.154, 21.089], [4.462, 6.072, 21.008], [2.607, 8.392, 17.322], [0.643, 2.448, 24.774], [5.566, 4.196, 22.96], [1.672, 0.558, 15.665], [3.534, 4.214, 20.61], [4.461, 5.948, 23.242], [0.318, 4.195, 22.962], [5.906, 5.953, 24.765], [7.42, 5.781, 20.161], [3.961, 2.37, 21.198], [3.05, 7.7, 22.761], [5.565, 0.702, 22.96], [4.449, 2.449, 23.252], [7.806, 3.887, 17.95], [2.765, 0.531, 20.703], [6.879, 5.402, 14.986], [5.907, 9.446, 24.766], [2.406, 8.36, 13.109], [5.576, 7.7, 22.948], [5.486, 4.152, 19.64], [7.044, 0.701, 24.344], [3.732, 5.843, 14.48], [4.461, 9.45, 23.244], [9.842, 8.007, 16.898], [3.087, 2.451, 24.733], [5.428, 9.806, 19.455], [8.288, 4.189, 22.756], [0.298, 5.936, 19.386], [0.654, 5.952, 24.769], [9.306, 9.441, 21.112], [3.095, 9.451, 24.716], [1.626, 10.114, 17.458], [0.317, 0.702, 22.961], [3.036, 0.712, 22.766], [5.666, 6.378, 19.164], [2.814, 3.46, 18.838], [1.793, 4.195, 24.351], [8.338, 2.45, 24.724], [9.596, 7.674, 18.974], [0.328, 7.699, 22.952], [0.195, 2.019, 15.579], [8.301, 7.7, 22.751], [7.5, 3.858, 19.916], [2.839, 7.64, 20.591], [4.317, 9.468, 21.156], [0.653, 9.445, 24.768], [1.796, 9.292, 20.686], [1.21, 7.746, 16.07], [4.23, 10.041, 12.746], [0.848, 7.158, 13.446], [0.739, 2.32, 18.443], [9.79, 5.883, 17.374], [1.959, 5.809, 12.424], [6.732, 6.285, 17.439], [4.349, 5.088, 17.332], [2.718, 2.176, 16.388], [6.613, 8.102, 19.858], [8.525, 0.463, 16.313], [6.76, 10.37, 15.155], [5.291, 9.313, 15.717], [8.734, 2.593, 20.911], [0.748, 4.122, 13.853], [5.016, 3.608, 15.253], [9.726, 0.058, 12.598], [3.893, 0.561, 19.078], [8.187, 5.22, 16.606], [10.146, 9.89, 15.67], [3.537, 9.962, 15.643], [8.334, 9.321, 17.403], [4.285, 2.97, 17.361], [6.889, 0.6, 19.85], [5.969, 7.727, 14.737], [7.519, 6.991, 13.798], [5.013, 5.944, 15.645]]}, "structure_after_r2SCAN": {"cell_angstrom": [10.5, 10.5, 30.0], "elements": "O Si O O O O Si O O O Si O O O Si O O Si O Si O Si O O O Si O Si Si O Si Si O O O O Si O O O O O Si O O O O O Si Si Si Si O O O O O O O O Si O O Si Si Si O O Si O Si O Hf O O O Hf Hf Hf O O O Hf Hf O O O Hf Hf O O Hf O O O O Hf O O Hf Hf Hf O O O O O O Hf O Hf O O O O O Hf O Hf Hf O Hf O Hf O O O O O O Hf O Hf O O O O O Hf Hf O O O O O Po Po O O O O O O Po O Ta O O O O O Ta O O O Po O O Ta Ta", "tags": "10101111011001011011101010001011110111000010000100101010010000010110110022222221112212211212111112211222112221112121212121212121221122121211121111111111111111111111111111", "positions_angstrom": [[5.601, 10.396, 17.002], [9.276, 6.598, 8.943], [2.285, 10.323, 11.16], [2.996, 5.014, 5.226], [8.409, 2.021, 10.985], [8.955, 6.041, 12.933], [2.057, 4.532, 12.664], [10.591, 8.469, 11.858], [1.563, 6.036, 6.957], [8.648, 6.453, 10.391], [2.698, 10.151, 12.715], [9.256, 2.443, 7.51], [2.486, 1.594, 8.95], [8.189, 8.794, 12.8], [8.118, 1.306, 7.399], [0.433, 2.064, 11.105], [5.047, 4.713, 12.624], [5.619, 5.34, 8.497], [4.232, 1.421, 10.803], [3.14, 0.524, 9.99], [9.306, 2.831, 13.254], [3.418, 9.474, 7.48], [5.342, 2.218, 13.153], [8.483, 7.932, 8.424], [4.416, 8.118, 16.251], [4.455, 5.193, 5.928], [5.246, 6.572, 5.566], [1.819, 4.564, 6.293], [10.114, 3.6, 14.432], [4.248, 5.209, 7.586], [5.158, 1.03, 12.07], [0.708, 3.5, 10.409], [2.063, 3.977, 11.123], [10.042, 4.447, 11.023], [0.328, 7.123, 8.889], [6.44, 6.768, 12.154], [9.323, 9.47, 11.86], [9.139, 4.44, 15.393], [0.644, 3.569, 8.797], [4.739, 2.2, 7.643], [10.146, 8.079, 6.515], [4.772, 8.794, 6.904], [8.781, 5.294, 11.504], [6.522, 4.073, 7.977], [7.016, 1.912, 6.365], [3.622, 9.763, 9.082], [6.17, 6.789, 8.024], [6.465, 0.432, 11.354], [5.922, 2.996, 6.886], [5.887, 7.631, 6.651], [7.672, 0.763, 10.323], [8.675, 8.676, 6.999], [8.672, 9.957, 10.427], [8.685, 10.321, 7.047], [1.865, 0.723, 13.549], [0.257, 4.085, 6.19], [2.465, 3.141, 6.814], [3.036, 3.54, 13.48], [2.119, 8.528, 7.333], [7.323, 1.287, 8.814], [10.026, 3.853, 7.643], [3.101, 0.407, 6.747], [5.366, 3.873, 5.626], [6.028, 5.334, 11.543], [0.922, 7.451, 7.396], [9.62, 1.836, 12.019], [7.398, 4.462, 11.469], [9.201, 5.213, 8.044], [4.636, 3.591, 13.7], [5.353, 5.352, 10.076], [3.167, 1.871, 7.495], [7.318, 8.254, 6.161], [9.484, 3.086, 22.87], [8.129, 10.09, 24.33], [2.878, 6.586, 24.34], [8.129, 6.585, 24.332], [9.497, 6.585, 22.863], [6.827, 4.833, 23.969], [9.496, 10.087, 22.862], [1.557, 7.848, 18.382], [9.267, 1.808, 18.092], [1.835, 6.321, 20.316], [1.582, 8.335, 23.97], [6.834, 8.336, 23.962], [8.727, 7.541, 15.279], [8.07, 1.35, 22.38], [5.679, 3.088, 24.398], [8.592, 1.344, 19.971], [8.252, 8.3, 20.247], [2.82, 4.828, 22.389], [0.915, 2.081, 19.799], [1.574, 1.338, 23.977], [10.381, 4.569, 19.081], [4.006, 8.579, 18.659], [9.503, 6.704, 20.758], [4.294, 6.735, 20.623], [2.578, 8.791, 16.95], [0.426, 3.086, 24.4], [5.349, 4.834, 22.585], [1.589, 0.957, 15.486], [3.377, 4.87, 20.292], [4.244, 6.586, 22.868], [0.101, 4.833, 22.587], [5.689, 6.591, 24.39], [7.105, 6.529, 20.05], [3.737, 2.996, 20.835], [2.833, 8.338, 22.386], [5.348, 1.34, 22.586], [4.232, 3.087, 22.877], [7.823, 4.613, 18.024], [2.636, 1.178, 20.33], [6.879, 5.742, 14.914], [5.69, 10.084, 24.392], [2.548, 8.634, 13.234], [5.359, 8.338, 22.574], [5.414, 4.652, 19.546], [6.827, 1.339, 23.969], [3.522, 6.183, 14.636], [4.244, 10.088, 22.87], [9.856, 8.556, 16.684], [2.87, 3.089, 24.358], [5.338, 10.426, 19.015], [8.071, 4.827, 22.381], [0.174, 6.52, 19.155], [0.437, 6.59, 24.394], [9.12, 10.081, 20.739], [2.878, 10.089, 24.342], [1.408, 10.381, 17.182], [0.1, 1.34, 22.586], [2.819, 1.35, 22.391], [5.529, 6.967, 18.809], [2.677, 4.11, 18.512], [1.576, 4.833, 23.976], [8.121, 3.088, 24.349], [9.483, 8.246, 18.701], [0.111, 8.337, 22.577], [0.188, 2.445, 15.406], [8.084, 8.338, 22.376], [7.371, 4.598, 20.022], [2.688, 8.293, 20.229], [4.186, 10.162, 20.729], [0.436, 10.083, 24.393], [1.664, 9.935, 20.319], [1.171, 8.113, 15.685], [4.363, 10.353, 12.92], [1.006, 7.394, 13.441], [0.49, 2.992, 18.079], [9.862, 6.409, 17.165], [2.152, 6.124, 12.352], [6.825, 6.929, 17.228], [4.511, 5.721, 17.339], [2.686, 2.486, 16.306], [6.493, 8.801, 19.38], [8.393, 0.846, 15.862], [6.786, 10.646, 14.681], [5.214, 9.723, 15.314], [8.705, 3.166, 20.658], [0.739, 4.483, 13.668], [4.986, 3.966, 15.245], [9.682, 0.355, 12.626], [3.826, 1.365, 18.65], [8.196, 5.737, 16.523], [10.071, 10.318, 15.327], [3.406, 10.313, 15.482], [8.276, 9.828, 17.093], [4.157, 3.242, 17.393], [6.738, 1.243, 19.473], [5.93, 8.042, 14.484], [7.542, 7.273, 13.656], [4.999, 6.325, 15.56]]}, "run_times": ["melt and quench of 2 cells with the learned potential PET-MAD, 64 runs (170 atoms): 2,126 to 9,686 s each on 4 vCPUs (AMD EPYC, Intel Xeon).", "r²SCAN relaxation, 126 runs (170 atoms): 477 to 2,727 s each on 16 vCPUs (AMD EPYC, Intel Xeon).", "HSE06 single point, 4 runs (170 atoms): 732 to 1,342 s each on 16 vCPUs (AMD EPYC, Intel Xeon)."]}